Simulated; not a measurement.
{"material": "amorphous Sr₀.₉Al₀.₁O₁.₀₅ on GaN", "family": "amorphous insulators on GaN and silicon carbide", "design": {"channel": "GaN", "host": "Sr", "guest": "Al", "share": 0.1, "nitrogen": 0}, "what": "one cell of amorphous Sr₀.₉Al₀.₁O₁.₀₅", "formula": "Al6Sr49O58", "method": "Quenched from the melt with the learned potential PET-MAD, which also gave the vibrations, and relaxed with its cell in r²SCAN (our DFT code). The gap with vibrations is from one snapshot, so its difference from the gap at rest is noisy. A gap is at Γ. It passes over one filled level for every 20 anions, and up to as many empty ones that are spread over fewer than ten atoms. Our DFT code is version 0.2.0, and VASP is version 6.6.1, in our patched build r10. PET-MAD gives forces in two ways, as the gradient of its energy and by a quicker direct prediction, which needn't agree with it. This cell was quenched with the gradient, and the glasses in the method's own check against measurements with the direct forces. The optical permittivity is from r²SCAN in VASP.", "check_against_measurements": {"summary": "Barriers for holes were compared with 18 photoemission values from three groups, mostly of simple oxides on GaN. A change of insulator within one group's values was 0.63 eV off, against 1.03 eV for predicting no change, but among the metal oxides alone it was hardly better than predicting no change. Barriers for electrons failed the same check (1.6 eV off, no better than no change), and oxynitrides, the interface's own dipole and the other properties are unchecked.", "properties": {"barrier for holes": {"bar": "missed, with an error in a change of 0.63 eV, where 0.5 was allowed and predicting no change gives 1.03", "least_change_taken_as_resolved": "0.65 eV"}}, "failed": {"barrier for electrons": "an error in a change of 1.63 eV, against a bar of 0.50 and 1.60 for predicting no change"}}, "known_limit": "Against 12 measured cases on GaN and SiC, ten of this method's conduction edges were within about 0.8 eV, as often high as low. MgO's was about 3 eV too low, and that of an oxide of Al and Ti 1.5 eV too high. So a change in the barrier for electrons between insulators was no better than predicting none.", "caveats": ["By our own rule, a cell is partly crystallised if its cations' strongest Bragg peak is over half a perfect crystal's. Glassy ones have 0.15 to 0.4 of it, and some lie between.", "The hybrid's gaps of these glasses can miss those of real films by about 2 eV either way. Silica's is 9.9 eV against a measured 8.9 (Afanas'ev and Stesmans, 2000), and MgO's barriers on GaN are 2.3 eV for holes and 0.1 for electrons, against a measured 1.2 and 2.8 (Supardan and colleagues, 2019)."], "quench_ps": 13.8, "partly_crystallised": false, "density_g_cm3": 4.331, "optical_permittivity_zz": 3.285, "gap_ev": {"r2scan": 2.847, "hse06": 3.758, "dielectric_dependent_pbe0": 4.933, "dielectric_dependent_pbe0_with_vibrations": 4.823}, "cations": {"Al": {"anions_around": 4.0, "median_bond_angstrom": 1.777}, "Sr": {"anions_around": 5.367, "median_bond_angstrom": 2.521}}, "largest_force_left_ev_angstrom": 0.036, "structure_from_learned_potential": {"lattice_angstrom": [[12.725, 0.0, 0.0], [0.0, 12.725, 0.0], [0.0, 0.0, 12.725]], "sites_fractional": [["Sr", 0.3744, 0.8654, 0.5252], ["Al", 0.4979, 0.9479, 0.3334], ["Sr", 0.5464, 0.2131, 0.4657], ["O", 0.8147, 0.6654, 0.4835], ["O", 0.4683, 0.0794, 0.3641], ["O", 0.8193, 0.917, 0.9846], ["Sr", 0.1322, 0.4026, 0.0327], ["Sr", 0.884, 0.6846, 0.3042], ["O", 0.8923, 0.2629, 0.3449], ["Sr", 0.6917, 0.8763, 0.8427], ["O", 0.5428, 0.6246, 0.3246], ["Sr", 0.9948, 0.9357, 0.1304], ["Sr", 0.0127, 0.6205, 0.5314], ["Sr", 0.6035, 0.3884, 0.6915], ["Sr", 0.6289, 0.0134, 0.6276], ["O", 0.1949, 0.2749, 0.3822], ["O", 0.0443, 0.2779, 0.1446], ["O", 0.5843, 0.5847, 0.0537], ["O", 0.5418, 0.2661, 0.8617], ["Sr", 0.4956, 0.4858, 0.462], ["O", 0.7721, 0.416, 0.789], ["O", 0.3382, 0.211, 0.1782], ["Sr", 0.6149, 0.4691, 0.226], ["O", 0.7887, 0.371, 0.0718], ["Sr", 0.9658, 0.4025, 0.7033], ["O", 0.2693, 0.5038, 0.1221], ["O", 0.4397, 0.689, 0.5583], ["O", 0.7194, 0.1932, 0.196], ["Sr", 0.2826, 0.1007, 0.3407], ["Sr", 0.6154, 0.7142, 0.4935], ["O", 0.6071, 0.0498, 0.819], ["O", 0.5761, 0.3269, 0.0911], ["Sr", 0.7983, 0.2797, 0.5146], ["Sr", 0.4619, 0.9217, 0.0306], ["Sr", 0.044, 0.3892, 0.4367], ["O", 0.1287, 0.4691, 0.6024], ["O", 0.7712, 0.5062, 0.3332], ["Sr", 0.9653, 0.049, 0.5836], ["Sr", 0.9446, 0.9505, 0.851], ["Sr", 0.8473, 0.8081, 0.6163], ["Al", 0.8069, 0.1632, 0.2991], ["Al", 0.7001, 0.2681, 0.0844], ["Sr", 0.3846, 0.6134, 0.0202], ["O", 0.4518, 0.3386, 0.5899], ["O", 0.0752, 0.4736, 0.8592], ["Sr", 0.8799, 0.732, 0.0314], ["Sr", 0.2677, 0.6122, 0.5783], ["Al", 0.7837, 0.5287, 0.47], ["O", 0.876, 0.0579, 0.235], ["Sr", 0.6386, 0.4235, 0.937], ["Sr", 0.9044, 0.4194, 0.2194], ["Sr", 0.8974, 0.4547, 0.9378], ["O", 0.5205, 0.1032, 0.0231], ["O", 0.019, 0.5448, 0.3422], ["O", 0.3689, 0.8882, 0.3383], ["Sr", 0.0907, 0.6551, 0.8223], ["Sr", 0.4714, 0.6985, 0.747], ["O", 0.1967, 0.7621, 0.5031], ["Sr", 0.1142, 0.6085, 0.1967], ["Sr", 0.4362, 0.1891, 0.718], ["O", 0.0514, 0.0575, 0.9725], ["Sr", 0.408, 0.2704, 0.0101], ["O", 0.7196, 0.1815, 0.9749], ["O", 0.1445, 0.0203, 0.2237], ["O", 0.9433, 0.663, 0.7032], ["O", 0.8871, 0.4578, 0.5317], ["O", 0.9445, 0.2741, 0.8786], ["Sr", 0.2497, 0.8665, 0.1804], ["O", 0.1286, 0.0527, 0.466], ["Sr", 0.0517, 0.1632, 0.3074], ["O", 0.4191, 0.0277, 0.6204], ["Sr", 0.1995, 0.1304, 0.076], ["Sr", 0.7207, 0.0004, 0.1135], ["O", 0.7524, 0.6644, 0.9126], ["Sr", 0.2701, 0.346, 0.5366], ["Sr", 0.9225, 0.1871, 0.0378], ["O", 0.572, 0.5658, 0.8307], ["O", 0.2913, 0.6185, 0.789], ["Sr", 0.7946, 0.2003, 0.7764], ["O", 0.9289, 0.2275, 0.6333], ["Sr", 0.3662, 0.6782, 0.3293], ["Al", 0.6172, 0.6516, 0.9355], ["O", 0.0421, 0.8023, 0.9369], ["Sr", 0.5195, 0.1739, 0.2115], ["O", 0.066, 0.7861, 0.2256], ["Sr", 0.0928, 0.881, 0.3974], ["O", 0.3909, 0.7452, 0.1423], ["O", 0.0944, 0.0126, 0.7364], ["O", 0.5599, 0.9406, 0.2076], ["O", 0.5445, 0.7707, 0.9274], ["Sr", 0.3141, 0.3792, 0.2697], ["O", 0.2469, 0.2387, 0.693], ["O", 0.5802, 0.8915, 0.4324], ["Sr", 0.1018, 0.1912, 0.8208], ["O", 0.8193, 0.9791, 0.7058], ["O", 0.6704, 0.5065, 0.5502], ["O", 0.2384, 0.2852, 0.9327], ["O", 0.6545, 0.212, 0.6289], ["Sr", 0.2386, 0.4225, 0.7856], ["O", 0.9669, 0.5577, 0.0919], ["O", 0.5091, 0.3452, 0.3326], ["Al", 0.595, 0.1456, 0.916], ["O", 0.3136, 0.5103, 0.4179], ["O", 0.7803, 0.8071, 0.204], ["Sr", 0.758, 0.6003, 0.7255], ["O", 0.2867, 0.9628, 0.024], ["Sr", 0.2275, 0.0673, 0.6188], ["O", 0.7342, 0.1212, 0.4087], ["Sr", 0.768, 0.9323, 0.3606], ["O", 0.6613, 0.7761, 0.6772], ["Sr", 0.592, 0.7417, 0.1854], ["Sr", 0.1774, 0.9212, 0.8885], ["O", 0.9169, 0.8892, 0.4645]]}, "structure_after_r2scan": {"lattice_angstrom": [[12.792, 0.021, 0.055], [0.021, 12.491, -0.124], [0.055, -0.124, 12.919]], "sites_fractional": [["Sr", 0.367, 0.8623, 0.5226], ["Al", 0.4972, 0.9485, 0.3368], ["Sr", 0.5496, 0.2128, 0.4652], ["O", 0.8129, 0.6705, 0.4814], ["O", 0.4633, 0.0818, 0.3677], ["O", 0.8285, 0.9237, 0.9873], ["Sr", 0.1318, 0.4032, 0.0336], ["Sr", 0.8785, 0.6779, 0.3019], ["O", 0.8909, 0.2641, 0.3419], ["Sr", 0.6965, 0.8836, 0.8451], ["O", 0.5406, 0.6238, 0.3263], ["Sr", 0.0, 0.9321, 0.1287], ["Sr", 0.0115, 0.6254, 0.5316], ["Sr", 0.6052, 0.3911, 0.6918], ["Sr", 0.6138, 0.9986, 0.6287], ["O", 0.1912, 0.2785, 0.3773], ["O", 0.0404, 0.2726, 0.1376], ["O", 0.5851, 0.5921, 0.0485], ["O", 0.5363, 0.2711, 0.8628], ["Sr", 0.4948, 0.4861, 0.4655], ["O", 0.7751, 0.4224, 0.7899], ["O", 0.3413, 0.2082, 0.1797], ["Sr", 0.6173, 0.4664, 0.2302], ["O", 0.7862, 0.3753, 0.0719], ["Sr", 0.9649, 0.3982, 0.6993], ["O", 0.2699, 0.5023, 0.125], ["O", 0.4386, 0.6891, 0.5604], ["O", 0.7256, 0.1903, 0.1852], ["Sr", 0.2808, 0.1026, 0.34], ["Sr", 0.613, 0.7155, 0.4945], ["O", 0.6069, 0.0546, 0.814], ["O", 0.5756, 0.3292, 0.0927], ["Sr", 0.7958, 0.2785, 0.5112], ["Sr", 0.4628, 0.9234, 0.0357], ["Sr", 0.0392, 0.3896, 0.4364], ["O", 0.1261, 0.4703, 0.6007], ["O", 0.7719, 0.5042, 0.3363], ["Sr", 0.9759, 0.0482, 0.5903], ["Sr", 0.9529, 0.9429, 0.8517], ["Sr", 0.8432, 0.8153, 0.6149], ["Al", 0.8056, 0.1648, 0.2927], ["Al", 0.6991, 0.2695, 0.0803], ["Sr", 0.3869, 0.6106, 0.0227], ["O", 0.4496, 0.3423, 0.5923], ["O", 0.0758, 0.467, 0.858], ["Sr", 0.8781, 0.7291, 0.0295], ["Sr", 0.2663, 0.6114, 0.5799], ["Al", 0.7832, 0.5306, 0.4714], ["O", 0.8773, 0.0537, 0.2374], ["Sr", 0.6396, 0.4257, 0.9369], ["Sr", 0.9035, 0.4145, 0.2156], ["Sr", 0.8994, 0.4409, 0.9364], ["O", 0.5225, 0.1047, 0.0209], ["O", 0.0169, 0.5456, 0.3411], ["O", 0.3712, 0.8834, 0.3393], ["Sr", 0.0891, 0.652, 0.8179], ["Sr", 0.4688, 0.7043, 0.7474], ["O", 0.1938, 0.7615, 0.5026], ["Sr", 0.1114, 0.6066, 0.1964], ["Sr", 0.4403, 0.1911, 0.7176], ["O", 0.0587, 0.0526, 0.9732], ["Sr", 0.4092, 0.2717, 0.0148], ["O", 0.7173, 0.1899, 0.9657], ["O", 0.1452, 0.0203, 0.2243], ["O", 0.9416, 0.6739, 0.7014], ["O", 0.8857, 0.461, 0.5333], ["O", 0.9417, 0.2603, 0.8738], ["Sr", 0.2528, 0.8653, 0.1831], ["O", 0.137, 0.0529, 0.469], ["Sr", 0.0484, 0.1616, 0.3056], ["O", 0.4182, 0.0177, 0.6293], ["Sr", 0.1992, 0.1313, 0.0794], ["Sr", 0.7249, 0.9893, 0.1214], ["O", 0.7482, 0.6818, 0.9068], ["Sr", 0.2669, 0.3437, 0.5353], ["Sr", 0.9175, 0.1752, 0.0319], ["O", 0.5733, 0.5702, 0.8284], ["O", 0.2887, 0.6219, 0.7853], ["Sr", 0.7916, 0.1854, 0.7689], ["O", 0.9253, 0.2267, 0.6245], ["Sr", 0.3638, 0.6735, 0.3281], ["Al", 0.6151, 0.66, 0.9322], ["O", 0.0459, 0.7957, 0.941], ["Sr", 0.523, 0.172, 0.2137], ["O", 0.0711, 0.7865, 0.2268], ["Sr", 0.0919, 0.8813, 0.397], ["O", 0.3943, 0.7425, 0.1445], ["O", 0.1031, 0.0077, 0.7411], ["O", 0.5581, 0.9431, 0.2116], ["O", 0.5414, 0.7796, 0.9234], ["Sr", 0.3162, 0.3795, 0.2718], ["O", 0.2475, 0.2395, 0.6943], ["O", 0.5816, 0.895, 0.4331], ["Sr", 0.1073, 0.1882, 0.8293], ["O", 0.829, 0.9842, 0.7154], ["O", 0.6699, 0.509, 0.5505], ["O", 0.2406, 0.2845, 0.936], ["O", 0.6519, 0.2113, 0.6267], ["Sr", 0.2419, 0.4203, 0.7865], ["O", 0.9655, 0.5546, 0.0925], ["O", 0.5107, 0.3444, 0.3337], ["Al", 0.5935, 0.1493, 0.9138], ["O", 0.315, 0.5081, 0.4219], ["O", 0.7789, 0.806, 0.2011], ["Sr", 0.7592, 0.6042, 0.7266], ["O", 0.2871, 0.9597, 0.0281], ["Sr", 0.2317, 0.0641, 0.6231], ["O", 0.7244, 0.1276, 0.3953], ["Sr", 0.7692, 0.9352, 0.364], ["O", 0.6572, 0.7936, 0.6734], ["Sr", 0.5886, 0.7406, 0.1889], ["Sr", 0.1829, 0.9152, 0.8923], ["O", 0.9177, 0.8993, 0.4683]]}, "run_times": ["r²SCAN and HSE06 on the channel's crystal in our DFT code (4 atoms): 11 s on 16 vCPUs (Intel Xeon).", "melt and quench of the insulator on the channel with PET-MAD, 10 runs (290 atoms): 685 to 2,175 s each on 16 vCPUs (AMD EPYC, Intel Xeon).", "r²SCAN relaxation of the stack in our DFT code, 10 runs (380 atoms): 711 to 2,630 s each on 16 vCPUs (Intel Xeon).", "melt, quench and vibrations of the glass with PET-MAD, on its energy's gradient, 6 runs (113 atoms): 4,187 to 4,256 s each on 4 vCPUs (AMD EPYC).", "r²SCAN relaxation of the glass in our DFT code, 6 runs (113 atoms): 149 to 2,155 s each on 16 vCPUs (AMD EPYC, Intel Xeon).", "levels of the glass in our DFT code, once with HSE06 and twice with dielectric-dependent PBE0, 6 runs (113 atoms): 319 to 690 s each on 16 vCPUs (AMD EPYC, Intel Xeon)."]}